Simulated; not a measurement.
{"formula": "EuSO4", "space_group": "Pnma", "property": "electronic permittivity and Born charges", "method": {"name": "HSE06 perturbation theory, with the ions held, on the structure from r²SCAN, in its magnetic order", "program": "dft", "known_error": "In our tests of HSE06 on 15 magnetic insulators, beside four in which it gave no value or didn't finish, the electronic permittivity was typically 6% from the measured one, and no crystal's mean error was much over 10%, except in two compounds of Eu, whose values were 20 and 51% too high."}, "notes": ["The indices and the reflectance, at normal incidence, hold well below the gap and above the vibrations, and the polarisability is by Clausius and Mossotti's relation. A single permittivity is a mean over directions, and the single index and the reflectance follow from the mean electronic permittivity. The principal indices are listed lowest first, and the birefringence is their spread.", "Tensors have x along a and y in the plane of a and b, and a Born tensor is that of the atom at its site's listed position, with a row for each direction of the field. An element's sites are numbered in the structure's order.", "The structure's stability wasn't tested in HSE06.", "The remaining notes are on the crystal's structure and ground state.", "r²SCAN can make the volume of a compound of divalent Eu 5% too small.", "Going by its formulas, the lowest mixture of competing phases holds more trivalent Eu than the crystal does. r²SCAN binds that ion too weakly, and so puts the crystal too low against that mixture, by up to about 100 meV per atom.", "r²SCAN puts europium's filled 4f states too high, so the real gap may be much wider than r²SCAN's.", "r²SCAN can choose the wrong magnetic order, or give one to a crystal that really has none."], "caution": "The crystal's structure or ground state is in some doubt; see the notes after the results.", "structure": {"cell": {"a": 8.35, "b": 5.353, "c": 6.881}, "sites": [["Eu", "4c", 0.184, 0.25, 0.1569], ["S", "4c", 0.0632, 0.25, 0.6842], ["O", "4c", 0.1961, 0.25, 0.5424], ["O", "4c", 0.406, 0.25, 0.9099], ["O", "8d", 0.0783, 0.0248, 0.8107]], "relaxed_in": "r²SCAN", "starting_structure": "a calculated one from the Materials Project"}, "values": {"electronic_permittivity": 2.86, "refractive_index": 1.69, "principal_refractive_indices": [1.685, 1.688, 1.702], "birefringence": 0.017, "reflectance_below_the_gap": 0.066, "electronic_polarisability_Å3_per_formula_unit": 7.03, "electronic_permittivity_tensor": [[2.9, 0, 0], [0, 2.84, 0], [0, 0, 2.85]], "born_charges_e": [{"site": "Eu", "mean": 2.74, "tensor": [[2.85, 0, -0.23], [0, 2.63, 0], [-0.2, 0, 2.74]]}, {"site": "S", "mean": 3.62, "tensor": [[3.61, 0, 0.15], [0, 3.7, 0], [0, 0, 3.55]]}, {"site": "O1", "mean": -1.55, "tensor": [[-1.62, 0, 0.52], [0, -1.25, 0], [0.57, 0, -1.79]]}, {"site": "O2", "mean": -1.55, "tensor": [[-2.19, 0, 0.65], [0, -1.08, 0], [0.63, 0, -1.37]]}, {"site": "O3", "mean": -1.63, "tensor": [[-1.32, 0.02, -0.08], [0.01, -2.0, 0.48], [-0.01, 0.47, -1.56]]}]}, "measured": ["Measured: refractive index 1.67 (BaSO4 type, single crystal, at 589 nm, greatest principal value).", "Measured: refractive index 1.666 (BaSO4 type, single crystal, at 589 nm, least principal value)."], "ground_state": {"method": "r²SCAN", "program": "dft", "energy_above_hull_meV_per_atom": 0, "magnetic_order": "ferromagnetic", "kind_of_order_is_decided_in_this_method": false}, "notes_on_the_results": {"notes": ["The remaining notes are on the crystal's structure and ground state.", "The magnetic order is undecided, since the lowest states are too close to rank with confidence.", "The gap depends on the order: in r²SCAN and on the same k-points, another state, with a net moment of 3.5 μB per formula unit, has a gap that is 0.09 eV wider."]}, "run_times": {"this_property": ["HSE06 single point (24 atoms, 16 k-points, spin-polarised): 44 s on 16 vCPUs (AMD EPYC).", "HSE06 DFPT permittivity and Born charges with their ground state (24 atoms, 16 k-points, further k-points of its own for the field's response, spin-polarised): 5.2 min on 32 vCPUs (AMD EPYC).", "Together these used 3.0 vCPU-hours."]}}